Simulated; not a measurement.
{"reaction": "MgCp(iPr) → MgCp + iPr", "what": "Loss of iPr from (cyclopentadienyl)(isopropyl)magnesium as a radical, in the gas", "ligands": {"Cp": "cyclopentadienyl", "iPr": "isopropyl"}, "about": "Each species is calculated as one uncharged molecule in vacuum, in its lowest form found, whatever its form in a real solid, liquid or vapour. Molecules are chosen to fill series, and some have never been made.", "series": ["Loss of X from MgCpX as a radical, in the gas", "Loss of iPr from Mg(iPr)Z as a radical, in the gas"], "method": {"program": "The DFT code, in Gaussian basis sets, with all electrons and scalar relativity (X2C).", "structures": "Shapes, conformers and spins were searched with the learned potential OrbMol-v2. The lowest few of each spin were then relaxed in PBE0-D3(BJ), which also gave the harmonic vibrations. That used x2c-TZVPPall on C and H, and the energies' basis on other atoms.", "energies": "Single points on those structures, each with a search for lower electronic states, in x2c-TZVPPall (quadruple zeta from K on) with added diffuse functions, and with no counterpoise correction. Open shells are unrestricted, and so is a singlet where that lowers it. Each species has the spin that is lowest in ωB97M-V, which is the main method. ωB97M(2) is a double hybrid.", "CCSD(T)": "On restricted Hartree–Fock orbitals, in x2c-TZVPPall, plus MP2's change on going to x2c-QZVPPall with added diffuse functions. Hf to Hg instead have cc-pwCVTZ-PP and cc-pwCVQZ-PP, with core potentials. The valence is correlated, with any shells just under it, and the rest is frozen. It isn't extrapolated to a complete basis.", "thermal_terms": "An ideal gas at 1 bar, of rigid rotors with PBE0-D3(BJ)'s unscaled harmonic vibrations. The entropy of modes under about 100 cm⁻¹ is damped by Grimme's formula. Only one conformer counts, so entropies and free energies of floppy molecules are rough. All the methods share these terms, and the spin–orbit shift.", "charges_and_bond_orders": "Intrinsic charges and spin populations come from the DFT code's own form of intrinsic atomic orbitals, and bond orders are Wiberg–Mayer indices in similar orbitals.", "spin_orbit_coupling": "Only degenerate radicals' first-order lowering is counted, from their PBE0 orbitals, or for a free atom from the DFT code's built-in PBE atom."}, "check_against_measurements": "This reaction counts as unchecked, as the check had too few cases like it. On 36 measured main-group bond enthalpies (nearly all to H, halogens or alkyls, and none of them to Ga or In), ωB97M-V is off by a mean of 10 kJ/mol (3.1%), and passes the marks that were set beforehand.", "check_of_the_search": "Of 139 random reactions that were searched again, with 2.5 times the effort and other random starts, 0 of 263 species and 2 of 32 saddles came out over 4 kJ/mol lower. The largest fall in a barrier was 41 kJ/mol (13%). The reaction enthalpies moved by a mean of 0.1 kJ/mol (0.04%). That leaves out 1 whose repeat hadn't ended.", "products_less_reactants": {"enthalpy_at_298_K_kJ_per_mol": {"ωB97M-V": 227.4, "PBE0-D3(BJ)": 200.3, "r²SCAN-D4": 185.9, "ωB97M(2)": 214.5, "CCSD(T)": 221.7}, "agreement": "The 5 values agree on its sign. They span 41 kJ/mol, or 18% of ωB97M-V's.", "its_parts_kJ_per_mol": {"ωB97M-V electronic energy": 236.5, "spin–orbit shift": 0.0, "PBE0-D3(BJ) zero-point energy": -10.7, "heating to 298 K": 1.5}, "PBE0-D3(BJ)_entropy_at_298_K_J_per_mol_K": 156, "ωB97M-V_Gibbs_energy_at_1_bar_kJ_per_mol": {"298 K": 181, "500 K": 147, "700 K": 114}, "D3(BJ)_dispersion's_part_of_PBE0's_value_kJ_per_mol": 9.8}, "the_broken_bond_in_PBE0-D3(BJ)": {"ligand": "iPr", "distances_Å": {"Mg–C": 2.104}, "bond_order": 0.57, "relaxed_force_constant_N_per_m": 148, "ligand's_intrinsic_charge_e": -0.61, "ligand's_Bader_charge_e": -0.74, "electronic_energy_to_part_the_unrelaxed_fragments_kJ_per_mol": 252, "their_relaxation_afterwards_kJ_per_mol": {"the rest": 0, "the ligand": -42}}, "ceilings_on_the_rate": {"method": "A rough ceiling, as no path was searched: the equilibrium constant, times the rate at which the two products would rejoin if every collision of hard spheres 5 Å across did so, and at most kT/h. A barrier to rejoining, a change of spin or the need to line up makes the real rate lower, perhaps by powers of ten. It's the forward rate alone, in the high-pressure limit, so a small molecule at a reactor's pressure can be far slower, and a surface far faster. The rates aren't checked against measurements, and an error of 10 kJ/mol changes one 8-fold at 300 °C. The methods share their entropies, whose error can be tenfold too, and isn't in the spread.", "200 °C": {"log10_of_the_rate_per_s": {"ωB97M-V": -6.9, "PBE0-D3(BJ)": -3.9, "r²SCAN-D4": -2.3, "ωB97M(2)": -5.5, "CCSD(T)": -6.3}, "spread_across_methods_in_powers_of_ten": 4.6, "in_ωB97M-V": {"set_by": "the products' parting", "ΔH_kJ_per_mol": 226, "log10_of_the_prefactor_of_exp(−ΔH/RT)_per_s": 18.0}}, "300 °C": {"log10_of_the_rate_per_s": {"ωB97M-V": -2.5, "PBE0-D3(BJ)": -0.1, "r²SCAN-D4": 1.3, "ωB97M(2)": -1.3, "CCSD(T)": -2.0}, "spread_across_methods_in_powers_of_ten": 3.8, "in_ωB97M-V": {"set_by": "the products' parting", "ΔH_kJ_per_mol": 225, "log10_of_the_prefactor_of_exp(−ΔH/RT)_per_s": 18.0}}, "400 °C": {"log10_of_the_rate_per_s": {"ωB97M-V": 0.6, "PBE0-D3(BJ)": 2.7, "r²SCAN-D4": 3.8, "ωB97M(2)": 1.6, "CCSD(T)": 1.0}, "spread_across_methods_in_powers_of_ten": 3.2, "in_ωB97M-V": {"set_by": "the products' parting", "ΔH_kJ_per_mol": 224, "log10_of_the_prefactor_of_exp(−ΔH/RT)_per_s": 17.9}}}, "species": [{"species": "MgCp(iPr)", "name": "(cyclopentadienyl)(isopropyl)magnesium", "formula": "C8H12Mg", "spin": "singlet", "starts_relaxed": {"by the learned potential": 32, "by DFT, until clearly higher": 1}, "in_PBE0-D3(BJ)": {"bonds_to_the_centre": [{"ligand": "Cp", "count": 1, "binds": "by 5 of its 5 possible donor atoms", "distances_Å": {"Mg–C": [2.324, 2.324, 2.325, 2.326, 2.326]}, "sum_of_those_bonds'_orders": 0.28, "ligand's_intrinsic_charge_e": -0.92}, {"ligand": "iPr", "count": 1, "distances_Å": {"Mg–C": 2.104}, "bond_order": 0.57, "relaxed_force_constant_N_per_m": 148, "ligand's_intrinsic_charge_e": -0.61}], "angles_degrees": {"C–Mg–Cp": [179]}, "centre's_charge_e": {"intrinsic": 1.53, "Bader": 1.6}, "dipole_moment_D": 0.85, "highest_filled_level_eV": -5.99, "orbital_gap_eV": 5.55, "zero_point_energy_kJ_per_mol": 461.1, "entropy_at_298_K_J_per_mol_K": 426, "strongest_harmonic_infrared_bands_[cm⁻¹,km/mol]": [[556, 50], [802, 276], [2977, 188], [3048, 76], [3085, 73]], "atoms_Å": "Mg 0.000 0.000 0.000; C -1.792 0.987 -1.108; C -1.784 1.476 0.219; C -2.017 0.385 1.088; C -2.169 -0.779 0.298; C -2.030 -0.406 -1.059; H -1.660 1.577 -2.003; H -1.646 2.506 0.515; H -2.090 0.436 2.165; H -2.377 -1.772 0.666; H -2.111 -1.067 -1.910; C 2.513 -1.499 -0.817; C 2.074 -0.347 0.083; C 2.888 0.907 -0.226; H 2.015 -2.440 -0.568; H 3.596 -1.680 -0.746; H 2.304 -1.295 -1.873; H 2.289 -0.635 1.120; H 3.969 0.716 -0.158; H 2.666 1.732 0.457; H 2.705 1.274 -1.241"}}, {"species": "MgCp", "name": "(cyclopentadienyl)magnesium", "formula": "C5H5Mg", "spin": "doublet", "⟨S²⟩_in_ωB97M-V": 0.75, "starts_relaxed": {"by the learned potential": 24, "by DFT, until clearly higher": 1}, "in_PBE0-D3(BJ)": {"bonds_to_the_centre": [{"ligand": "Cp", "count": 1, "binds": "by 5 of its 5 possible donor atoms", "distances_Å": {"Mg–C": [2.349, 2.349, 2.351, 2.352, 2.353]}, "sum_of_those_bonds'_orders": 0.27, "ligand's_intrinsic_charge_e": -0.94}], "centre's_charge_e": {"intrinsic": 0.94, "Bader": 0.89}, "centre's_intrinsic_spin_population": 0.94, "dipole_moment_D": 0.46, "highest_filled_level_eV": -4.89, "orbital_gap_eV": 2.96, "zero_point_energy_kJ_per_mol": 219.4, "entropy_at_298_K_J_per_mol_K": 295, "strongest_harmonic_infrared_bands_[cm⁻¹,km/mol]": [[383, 48], [802, 247], [1033, 30], [1156, 8], [1470, 5]], "atoms_Å": "Mg 0.000 0.000 0.000; C -0.815 2.184 -0.316; C 0.221 2.251 0.643; C 1.426 1.867 0.013; C 1.135 1.562 -1.337; C -0.250 1.758 -1.540; H -1.852 2.436 -0.150; H 0.114 2.563 1.672; H 2.402 1.834 0.474; H 1.850 1.255 -2.087; H -0.779 1.628 -2.472"}}, {"species": "iPr", "name": "isopropyl radical", "formula": "C3H7", "smiles": "C[CH]C", "spin": "doublet", "⟨S²⟩_in_ωB97M-V": 0.754}], "run_times": ["search over shapes, conformers and spins, with the learned potential OrbMol-v2, 3 runs (10 to 21 atoms): 12 to 78 s each on 4 vCPUs (AMD EPYC, Intel Xeon).", "PBE0-D3(BJ) relaxations and vibrations, in the DFT code (21 atoms): 144 s on 8 vCPUs (Intel Xeon).", "single points in four functionals, with PBE0's charges and bond orders, in the DFT code (21 atoms): 349 s on 8 vCPUs (Intel Xeon).", "PBE0-D3(BJ) relaxations and vibrations, in the DFT code, 2 runs (10 to 11 atoms): 15 to 46 s each on 4 vCPUs (AMD EPYC).", "single points in four functionals, with PBE0's charges and bond orders, in the DFT code, 2 runs (10 to 11 atoms): 28 to 67 s each on 4 vCPUs (AMD EPYC).", "CCSD(T) in a triple-zeta basis, and MP2 in a quadruple-zeta one, in the DFT code (21 atoms): 407 s on 32 vCPUs (AMD EPYC).", "CCSD(T) in a triple-zeta basis, and MP2 in a quadruple-zeta one, in the DFT code (11 atoms): 84 s on 16 vCPUs (AMD EPYC).", "CCSD(T) in a triple-zeta basis, and MP2 in a quadruple-zeta one, in the DFT code (10 atoms): 24 s on 8 vCPUs (AMD EPYC).", "PBE0-D3(BJ) single points of the two unrelaxed fragments, in the DFT code (11 atoms): 7 s on 4 vCPUs (AMD EPYC)."]}